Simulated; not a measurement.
{"formula": "AgIn5Te8", "space_group": "P-42m", "property": "effective masses", "method": {"name": "r²SCAN+rVV10 without spin–orbit coupling or phonons, as the bare bands' conductivity masses, averaged over each edge's carriers at 300 K", "program": "The DFT code and BoltzTraP2 26.3.1", "known_error": "In our tests against HSE06 with spin–orbit coupling, r²SCAN's mean masses were 8% off for the electrons of 12 semiconductors and 13% off for the holes of nine, which were mostly too light."}, "notes": ["A carrier's mass is the harmonic mean over directions.", "The distance to the next band is the least at one k-point, among the states within 0.1 eV of the edge.", "Spin–orbit coupling on its heavy atoms can change the masses markedly.", "Spin–orbit coupling splits a degenerate valence top, and can make the holes' density-of-states mass lighter.", "The remaining notes are on the crystal's structure and ground state.", "r²SCAN+rVV10 puts Cu's and Ag's filled d levels too high, so such a compound's gap is typically 0.6 to 1.1 eV too narrow, and can close.", "With spin–orbit coupling a gap in r²SCAN+rVV10 is usually too narrow, so it needn't be nearer the real one than the gap without."], "structure": {"cell": {"a": 6.23, "c": 12.595}, "sites": [["Ag", "1a", 0, 0, 0], ["In", "1b", 0.5, 0.5, 0.5], ["In", "4m", 0, 0.5, 0.244], ["Te", "4n", 0.2232, 0.2232, 0.3877], ["Te", "4n", 0.2727, 0.2727, 0.8883]], "relaxed_in": "r²SCAN+rVV10", "starting_structure": "a calculated one from the Materials Project"}, "values": {"electron_mass_mₑ": 0.13, "electron_masses_by_direction_mₑ": {"in the ab plane": 0.12, "along c": 0.17}, "electron_density_of_states_mass_mₑ": 0.12, "effective_density_of_conduction_states_at_300_K_per_cm3": 1e+18, "conduction_bottom_at": "Γ", "distance_to_the_next_conduction_band_eV": 0.24, "hole_mass_mₑ": 0.9, "hole_masses_by_direction_mₑ": {"in the ab plane": 0.65, "along c": 4.0}, "hole_density_of_states_mass_mₑ": 5.5, "effective_density_of_valence_states_at_300_K_per_cm3": 3.2e+20, "valence_top_at": "Γ", "distance_to_the_next_valence_band_eV": 0.0}, "ground_state": {"method": "r²SCAN+rVV10", "program": "dft", "energy_above_hull_meV_per_atom": 0, "magnetic_order": "none"}, "notes_on_the_results": {"notes": ["Two bands meet at the valence top."]}, "run_times": {"this_property": ["r²SCAN+rVV10 single point with band energies, 6 runs (14 atoms, 72 k-points): from 16 s (bands at 18 k-points) to 93 s (bands at 320 k-points) on 16 vCPUs (AMD EPYC), summing to 5.3 min.", "r²SCAN+rVV10 single point with band energies (14 atoms, 72 k-points, bands at 1 k-point): 25 s on 4 vCPUs (AMD EPYC).", "BoltzTraP2, band interpolation and Boltzmann transport (14 atoms, 6 bands, 584 irreducible k-points): 11 s on 4 vCPUs (AMD EPYC).", "Together these used 87 vCPU-minutes."]}}